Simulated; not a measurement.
{"formula": "Ti1.25Sc3.75Si3", "space_group": "P6_3/mcm", "property": "random alloy", "of": {"alloy": "(Ti1-xScx)5Si3", "x": 0.75}, "method": {"name": "r²SCAN on a special quasirandom cell of 64 atoms, at 0 K and without the entropy of mixing", "program": "The DFT code, and icet 4.0 for the arrangement", "known_error": "We have no test on such alloys, and in our tests on eight alloys of two metals, the mixing energy missed the measured or fitted one by 17 meV per atom on average, and by 48 in Cu–Au."}, "notes": ["Neither end member was found to have moments, and the cell was calculated without spin.", "Ti is spread evenly over 2 kinds of site, though real atoms may prefer one.", "The formation energy is relative to hcp Sc (ferromagnetic in r²SCAN, unlike the real metal; the moments lower that metal by about 40 meV per Sc atom), ω-Ti (lower in r²SCAN than its usual form) and diamond Si."], "structure": {"cell": {"a": 7.771, "c": 5.645}, "sites": [[{"Ti": 0.25, "Sc": 0.75}, "4d", "1/3", "2/3", 0], [{"Ti": 0.25, "Sc": 0.75}, "6g", 0.2445, 0, 0.25], ["Si", "6g", 0.6066, 0, 0.25]], "relaxed_in": "r²SCAN", "starting_structure": "one between the relaxed Ti5Si3 and Sc5Si3, both begun in the structure of Ti5Si3, which is a measured one from the Crystallography Open Database"}, "values": {"mixing_energy_meV_per_atom": 51.7, "interaction_parameter_eV_per_shared_site": 0.441, "formation_energy_eV_per_atom": -0.756, "density_g_per_cm3": 3.52, "volume_Å3_per_atom": 18.45, "volume_above_vegards_law_percent": -0.3}, "ground_state": {"method": "r²SCAN", "program": "dft", "energy_above_hull_meV_per_atom": 52}, "notes_on_the_results": {"notes": ["The mixing energy takes the end members on the cell's own k-points, and would be 51.7 meV per atom with them on their usual meshes. In our tests on small cells of metals, the k-points left errors of up to 4 meV per atom in the mixing energy.", "The structure is the supercell's average, in Ti5Si3's symmetry, and the atoms lie up to 0.23 Å from its sites. A learned potential took the relaxation's first steps, and DFT finished it."]}, "run_times": {"this_property": ["r²SCAN single point, 10 runs (16 atoms): from 6 s (175 k-points, light settings) to 49 s (175 k-points, spin-polarised, light settings) on 4 vCPUs, summing to 2.9 min.", "r²SCAN single point, 3 runs (spin-polarised, light settings): from 6 s (16 atoms, 175 k-points) to 2.1 min (32 atoms, 126 k-points) on 16 vCPUs, summing to 3.1 min.", "r²SCAN relaxation, 2 runs (16 atoms): 7 s (200 k-points, 6 steps) and 13 s (490 k-points, 4 steps) on 16 vCPUs (AMD EPYC).", "r²SCAN single point with band energies (16 atoms, 216 k-points, bands at 104 k-points): 27 s on 16 vCPUs (AMD EPYC 7R43).", "The learned potential PET-MAD, first guess at the structure, which DFT may not use (16 atoms): 18 s on 4 vCPUs (AMD EPYC).", "r²SCAN single point, 7 runs (16 atoms): from 15 s (150 k-points, light settings) to 45 s (150 k-points, spin-polarised, light settings) on 4 vCPUs (Intel Xeon), summing to 3.2 min.", "r²SCAN single point, 9 runs: from 11 s (16 atoms, 441 k-points) to 5.1 min (64 atoms, 84 k-points) on 16 vCPUs (Intel Xeon), summing to 9.6 min.", "r²SCAN relaxation, 2 runs: 10 s (16 atoms, 175 k-points, 3 steps) and 5.5 min (64 atoms, 40 k-points, 5 steps) on 16 vCPUs (Intel Xeon).", "r²SCAN single point with band energies (16 atoms, 175 k-points, bands at 92 k-points): 14 s on 16 vCPUs (Intel Xeon).", "The learned potential PET-MAD, relaxations of the shaken end members, with the choice of their supercell (64 atoms): 44 s on 4 vCPUs (AMD EPYC).", "icet and the learned potential PET-MAD, search for a special quasirandom structure, and its relaxation to start DFT from (64 atoms): 47 s on 4 vCPUs (AMD EPYC).", "Together these used 5.7 vCPU-hours.", "Its runs, timed or not, include those on its pure end members."]}}